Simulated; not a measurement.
{"formula": "FeIn2O4", "space_group": "I4_1/amd", "property": "band gap and magnetic moments under pressure", "method": {"name": "r²SCAN+U (U = 2.5 eV on Fe), from cells of slightly less and more volume with the shape and atoms relaxed, at 0 K", "program": "dft", "known_error": "In our tests of r²SCAN on nine mostly stiff crystals without moments, the gap's dE/d ln V was on average 1.0 eV from the measured one and its dE/dP 7 meV per GPa, though a soft crystal's error per GPa can be many times that, and those tests say nothing of a magnet's slopes."}, "notes": ["The remaining notes are on the crystal's structure and ground state.", "In our tests on oxides, the gap in r²SCAN with a U missed measured ones by 0.5 eV on average, and was about as often too wide as too narrow.", "r²SCAN+U can choose the wrong magnetic order, or give one to a crystal that really has none."], "caution": "Some of these results are doubtful; see the notes after them.", "values": {"gap_slope_with_pressure_meV_per_GPa": 2.8, "gap_slope_with_log_volume_eV": -0.43, "least_direct_gap_slope_with_log_volume_eV": -0.63, "log_moment_slope_with_log_volume": 0.02, "hydrostatic_bulk_modulus_GPa": 154}, "structure": {"origin_choice": 2, "cell": {"a": 6.308, "c": 9.142}, "sites": [["Fe", "4a", 0, 0.75, 0.125], ["In", "8d", 0, 0, 0.5], ["O", "16h", 0, 0.0119, 0.261]], "relaxed_in": "r²SCAN+U (U = 2.5 eV on Fe)", "starting_structure": "a calculated one from the Open Quantum Materials Database"}, "ground_state": {"method": "r²SCAN+U", "program": "dft", "energy_above_hull_meV_per_atom": 36, "band_gap_eV": 0.41, "magnetic_order": "antiferromagnetic"}, "notes_on_the_results": {"notes": ["With 2% less and more volume (steps of 0.02 in ln V), and the shape and atoms relaxed, in the same magnetic order, the pressure changes by +3.21 and −2.94 GPa, which is a bulk modulus of 154 GPa. Each 1% of volume changes a by 0.37% and c by 0.27%.", "The r²SCAN+U gap changes by +10 meV when squeezed and by −7 meV when stretched, so dE/d ln V is −0.43 eV and dE/dP is 2.8 meV per GPa.", "The least direct gap changes by +14 meV when squeezed and by −11 meV when stretched, so its dE/d ln V is −0.63 eV and its dE/dP is 4.1 meV per GPa.", "The integral of the spin density's size, which is 0.57 μB per atom, changes by −0.04% when squeezed and by +0.04% when stretched, so d ln m/d ln V is 0.02.", "A slope of under 1 eV in the volume is within the method's error, so even its sign is unsure.", "The remaining notes are on the crystal's structure and ground state.", "The lowest calculated mixture of competing phases rests on the fitted energy of Fe, with which that metal's compounds are usually off by 0.1 eV for each of its atoms, and seldom by over 0.3. Alloys and other metal-rich compounds of Fe are left out in r²SCAN+U, and one of them might lower the mixture."]}, "run_times": {"this_property": ["r²SCAN+U relaxation in a fixed cell, 5 runs (14 atoms, 200 k-points, spin-polarised): from 12 s (1 step) to 21 s (3 steps) on 16 vCPUs (AMD EPYC), summing to 78 s.", "r²SCAN+U single point with band energies, 3 runs (14 atoms, 200 k-points, bands at 37 k-points, spin-polarised): 14 to 16 s each on 16 vCPUs (AMD EPYC), summing to 45 s.", "Together these used 33 vCPU-minutes."]}}